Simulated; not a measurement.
{"property": "XPS core-level shifts at a defect", "host": "4H-SiC", "formula": "SiC", "space_group": "P6_3mc", "defect": "Mg on a site of Si next to a vacancy of C", "symbol": "Mg_Si–v_C(0)", "charge": 0, "series": ["Core-level shifts of Mg in 4H-SiC", "Core-level shifts of the host's atoms around a guest on a site of Si next to a vacancy of C in 4H-SiC"], "method": "Every value is calculated by DFT, and not measured, in the plane-wave PAW program VASP 6.6.1. The cell has 160 sites, on a lattice from r²SCAN in our DFT code, with one mean-value k-point, a cutoff of 410 eV and the PAW files C, Mg_GW and Si_GW. The start is the lowest state of this charge in an earlier search of many sites, shapes and spins, in r²SCAN and HSE06. Its relaxation is in the meta-GGA r²SCAN, as a closed shell. That state's bonds, charges and core levels are used to choose at most three atoms, within 5.5 Å of the defect. On that structure, r²SCAN, the screened hybrid HSE06 and the GGA PBEsol give each one's binding energy as the difference of two total energies (ΔSCF), without and with a whole core hole. Its electron leaves the cell, the valence electrons relax, and the atoms and the other core electrons are held. The hole has no spin, and there is no spin–orbit coupling. Such an energy holds a constant of the PAW file, so only its shift is given, from a reference in the same supercell. Our own code aligns each cell with the perfect one by its far atoms' core levels, and takes out the potential of a charged defect's images, as Kumagai and Oba's point charges (Phys. Rev. B 89, 195205) in the crystal's calculated static permittivity. Bader charges are from critic2, with the smooth valence density summed in the whole density's basins, so they can differ from all-electron ones. The warm-ups start from neutral atoms' density, which in a charged cell draws a harmless warning from VASP's mixer (BRMIX).", "definitions": "A positive shift is to a higher binding energy. It's that between two peaks of one sample, with one Fermi level, in the limit of few defects. A defect that moves the Fermi level also moves all the peaks together, which isn't counted. A charged defect's own potential is counted, with no screening by free carriers or by a nearby defect of the other sign. The initial-state part is from the Kohn–Sham core level in the ground state, and the screening part is the rest, which is negative where the electrons screen the hole better than at the reference. The final state is the one that an SCF with a closed shell reached, and there are no satellites, widths or intensities. Few atoms lie beside a dilute defect, so a shift doesn't show that its peak could be seen. A small v is a vacancy.", "lab_check": "This method missed its lab check, whose mark was a mean miss of 25%. On 36 shifts of a host's atom with one or two known bonds changed, r²SCAN's mean miss was 0.63 eV, or 56% of the measured shifts' mean size (59% in HSE06 and 52% in PBEsol). Of the 34 that were measured at 0.3 eV or more, it gave 33 the right sign and 1 almost no shift, but it gave the smaller shift of Si–H in silicon the wrong sign. All are lines of O, C, Si, Ge or As, so no metal's line was checked, and none was measured at a lone defect in a bulk crystal. They are of the same bond at a surface, at an interface or in a film, where its strain, screening and charge differ. Our shift was too large in 13 of the 14 where our defect was charged (mostly O–H), and too small in 15 of the 22 where it was neutral. On 6 shifts between two forms of a guest, mostly in heavily doped or implanted samples, r²SCAN's mean miss was 2.55 eV (89%), with every sign right. Most of that miss is from two shifts in SiO₂ between forms of opposite charge, which it made about 2.5 times too large.", "known_error": "In our tests in r²SCAN, a cell about twice as large moved 35 shifts at 16 charged defects by a mean 0.02 eV (1.5% of their mean size) and at most 0.08, and 12 shifts at 6 neutral ones by a mean 0.04 eV (6%) and at most 0.15, at a deep defect in silicon. A cutoff of 600 eV with harder PAW files for the light elements moved 20 shifts by a mean 0.01 eV (0.7%). Like atoms' core levels in the perfect cells differ by up to 0.04 eV, and mostly by under 0.01, so a shift of under 0.1 eV means little. Searching 61 defects again, with three times the random moves, found a lower state at 7 of their 183 stable charges (4%).", "notes": ["Any electrons in the empty site are counted in its neighbours' Bader charges, and can be shared out unevenly among like atoms, so only their sum is reliable.", "In our test on one pair of gas molecules, the frozen core of this PAW file for Mg made the Mg 2p shift 13% larger than all-electron ΔSCF's in PySCF.", "In our tests on a few gas molecules, the frozen core of this PAW file for Si made Si 2p shifts about 10% larger than all-electron ΔSCF's in PySCF with bonds to F or Cl, and about 20% with bonds to O."], "lines": [{"line": "Mg 2p", "atom": "Mg1", "which": "the defect's own Mg", "neighbours_in_r²SCAN": "3 C at 2.08 to 2.10 Å", "Bader_charge_in_r²SCAN_e": 1.56, "against": "the line of Mg_Si(-2) in the same crystal", "shift_eV": {"r²SCAN": 1.68, "HSE06": 1.7, "PBEsol": 1.61}, "agreement_between_methods": "The three methods agree on the sign. They span 0.09 eV, or 5% of their mean size.", "parts_in_r²SCAN_eV": {"initial_state": 1.71, "screening": -0.03}, "alignment_and_images_included_in_r²SCAN_eV": 0.62, "reference_sites_in_r²SCAN": [{"neighbours": "4 C at 2.08 to 2.10 Å", "Bader_charge_e": 1.56}]}, {"line": "C 1s", "atom": "C6", "which": "the C whose bonds the defect changes most, or one of several such, which is on or near a site of its own, 2.1 Å from the nearest part of the defect", "neighbours_in_r²SCAN": "3 Si at 1.81 to 1.83 Å and 1 Mg at 2.08 Å", "Bader_charge_in_r²SCAN_e": -2.74, "against": "the line of C on the same kind of site in the perfect crystal", "shift_eV": {"r²SCAN": -1.24, "HSE06": -1.25, "PBEsol": -1.15}, "shift_from_the_mean_line_of_all_its_sites_eV": {"r²SCAN": -1.26, "HSE06": -1.28, "PBEsol": -1.17}, "agreement_between_methods": "The three methods agree on the sign. They span 0.10 eV, or 8% of their mean size.", "parts_in_r²SCAN_eV": {"initial_state": -1.17, "screening": -0.07}, "alignment_and_images_included_in_r²SCAN_eV": -0.08, "reference_sites_in_r²SCAN": [{"is_this_atom's": true, "share": 0.5, "neighbours": "4 Si at 1.88 to 1.90 Å", "Bader_charge_e": -2.73, "shift_from_the_mean_eV": -0.03}, {"share": 0.5, "neighbours": "4 Si at 1.89 Å", "Bader_charge_e": -2.73, "shift_from_the_mean_eV": 0.03}]}, {"line": "Si 2p", "atom": "Si2", "which": "the Si whose bonds the defect changes most, or one of several such, which is on or near a site of its own, 2.0 Å from the nearest part of the defect", "neighbours_in_r²SCAN": "3 C at 1.85 to 1.86 Å", "Bader_charge_in_r²SCAN_e": 2.12, "against": "the line of Si on the same kind of site in the perfect crystal", "shift_eV": {"r²SCAN": 0.25, "HSE06": 0.37, "PBEsol": 0.24}, "shift_from_the_mean_line_of_all_its_sites_eV": {"r²SCAN": 0.23, "HSE06": 0.35, "PBEsol": 0.22}, "agreement_between_methods": "The three methods agree on the sign. They span 0.13 eV, or 45% of their mean size.", "parts_in_r²SCAN_eV": {"initial_state": 0.73, "screening": -0.48}, "alignment_and_images_included_in_r²SCAN_eV": -0.08, "reference_sites_in_r²SCAN": [{"is_this_atom's": true, "share": 0.5, "neighbours": "4 C at 1.88 to 1.89 Å", "Bader_charge_e": 2.74, "shift_from_the_mean_eV": -0.02}, {"share": 0.5, "neighbours": "4 C at 1.89 to 1.90 Å", "Bader_charge_e": 2.73, "shift_from_the_mean_eV": 0.02}]}], "structure_in_r²SCAN": {"shape": "One Mg lies on a 4-fold site of Si, with 3 C at 2.08 to 2.10 Å. A 4-fold site of C is empty, 1.79 Å from the Mg. The empty site of C is of kind 1 of 2, which has 4 Si at 1.88 to 1.90 Å in the perfect crystal. The site of Si that holds Mg is of kind 1 of 2, which has 4 C at 1.88 to 1.89 Å in the perfect crystal.", "largest_force_eV_per_Å": 0.03, "triplet_above_the_closed_shell_at_this_structure_and_k_point_eV": 1.86, "nearest_and_most_shifted_atoms": {"columns": "atom, x, y and z (Å from the defect's middle), Bader charge (e), and initial-state shift (eV; C 1s, Mg 2p and Si 2p) from its own site in the perfect crystal, or for one of the defect's own atoms from its reference", "rows": ["Mg1 0.001 0.851 0.281 +1.56 +1.71", "Si2 -1.607 -1.782 0.361 +2.12 +0.73", "Si3 1.610 -1.783 0.365 +2.13 +0.71", "Si4 -0.002 -0.859 -2.264 +2.12 +0.68", "C5 -1.691 1.883 -0.348 -2.73 -1.12", "C6 1.693 1.883 -0.348 -2.74 -1.17", "C7 0.001 0.909 2.375 -2.74 -1.09", "C8 0.000 0.934 -2.768 -2.71 +0.34", "C9 -1.524 -1.728 2.221 -2.71 +0.35", "C10 1.525 -1.728 2.225 -2.71 +0.35", "C11 1.526 -3.510 -0.291 -2.71 +0.39", "Si12 1.578 1.835 -2.159 +2.75 -0.31", "Si13 -1.577 1.834 -2.160 +2.75 -0.29", "C14 -3.069 -0.838 -0.292 -2.70 +0.35", "C15 -1.522 -3.516 -0.287 -2.72 +0.39", "C16 3.071 -0.836 -0.289 -2.70 +0.35", "C17 1.542 -1.743 -2.796 -2.71 +0.40", "C18 -1.544 -1.746 -2.797 -2.72 +0.41"]}, "references": {"Mg_Si(-2)": "One Mg lies on a 4-fold site of Si, with 4 C at 2.08 to 2.10 Å. The site of Si that holds Mg is of kind 1 of 2, which has 4 C at 1.88 to 1.89 Å in the perfect crystal."}, "primitive_cell_Å": ["3.0779 0.0000 0.0000", "-1.5390 2.6655 0.0000", "0.0000 0.0000 10.0772"], "supercell_matrix": [[0, 4, 0], [2, -1, -1], [-5, -2, 0]], "nearest_image_Å": 12.3}, "run_times": ["r²SCAN relaxation in VASP, with core levels and a triplet's single point, 2 runs (159 to 160 atoms): 459 to 731 s each on 16 vCPUs (AMD EPYC).", "r²SCAN relaxation of the perfect cell in VASP, with core levels and Bader charges (160 atoms): 369 s on 16 vCPUs (AMD EPYC).", "r²SCAN single point in VASP, and its Bader charges in critic2, 3 runs (159 to 160 atoms): 202 to 228 s each on 16 vCPUs (AMD EPYC).", "r²SCAN single points without a core hole and with each, in VASP, from a semilocal warm-up, 4 runs (159 to 160 atoms): 379 to 1,103 s each on 16 vCPUs (AMD EPYC).", "HSE06 single point without a core hole, in VASP, from a semilocal warm-up, 3 runs (159 to 160 atoms): 482 to 671 s each on 16 vCPUs (AMD EPYC).", "HSE06 single point with a core hole, in VASP, from a semilocal warm-up, 8 runs (159 to 160 atoms): 397 to 755 s each on 16 vCPUs (AMD EPYC).", "PBEsol single points without a core hole and with each, in VASP, from a semilocal warm-up, 4 runs (159 to 160 atoms): 136 to 466 s each on 16 vCPUs (AMD EPYC).", "PBEsol single point without a core hole, in VASP, from a semilocal warm-up (160 atoms): 72 s on 16 vCPUs (AMD EPYC)."]}